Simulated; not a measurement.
{"formula": "Sr4SnBi", "space_group": "P4/mmm", "property": "relaxed structure and formation energy", "method": {"name": "r²SCAN", "program": "our DFT code", "known_error": "On alloys and other crystals with few anions or none in our tests, it missed measured formation enthalpies by 0.05 eV per atom and volumes by 1.5% on average. Its competing phases and elements may have used any of our builds. Put on one zero, their energies agreed within 0.13 meV per atom in nine of ten, but about one magnetic run in fifty ended in another state."}, "notes": ["A learned potential took the relaxation's first steps, and DFT finished it. No distortion of lower symmetry was looked for, except any that an order of spins or orbitals brings, so the crystal may be unstable against one.", "The values with spin–orbit coupling rest on a further run, with no atom moved and the spins started along c. All the others leave it out. In our tests on six compounds, our DFT code and VASP differed by 0.01 eV per atom on average in the coupling's effect on the formation energy.", "The hull is built from a list of measured and predicted phases of these elements, in the same method. Most of those were relaxed by a learned potential and then loosely by DFT, which in a few left the potential's cell as it was.", "Without spin–orbit coupling, which lowers free atoms of Tl, Pb, Bi and Po, the cohesive energy is too high.", "The states at the Fermi level are averaged over about 0.1 eV.", "The formation energy is relative to fcc Sr (ferromagnetic in r²SCAN, unlike the real metal; the moments lower that metal by about 8 meV per Sr atom), grey Sn and rhombohedral Bi.", "Our list of phases has no other structure of this formula, so none was compared.", "r²SCAN puts grey tin, the reference for Sn, about 0.1 eV per atom too far below white tin, the metal (against the real difference in Mehl et al., arXiv:2010.07168). So a metal's formation energy can be about 0.1 eV too high for each Sn atom, as our fit to measured intermetallics also finds, with a wide scatter. That changes its energy above the hull only where elemental Sn is a competing phase."], "caution": "Some of these results are doubtful; see the notes after them.", "structure": {"cell": {"a": 5.642, "c": 7.978}, "sites": [["Sr", "4i", 0, 0.5, 0.2431], ["Sn", "1a", 0, 0, 0], ["Bi", "1d", 0.5, 0.5, 0.5]], "relaxed_in": "r²SCAN", "before_relaxation": {"source": "a calculated one from the Alexandria database", "space_group": "P4/mmm", "cell": {"a": 5.664, "c": 8.005}, "sites": [["Sr", "4i", 0, 0.5, 0.2423], ["Sn", "1a", 0, 0, 0], ["Bi", "1d", 0.5, 0.5, 0.5]]}}, "values": {"formation_energy_eV_per_atom": -0.816, "energy_above_hull_meV_per_atom": 43, "cohesive_energy_eV_per_atom": 2.94, "band_gap_eV": 0.0, "states_at_fermi_level_per_eV_per_atom": 0.42, "unenhanced_sommerfeld_coefficient_mJ_per_K2_per_mol_of_atoms": 0.99, "density_g_per_cm3": 4.43, "volume_Å3_per_atom": 42.33, "magnetic_order": "ferromagnetic", "kind_of_order_is_decided_in_this_method": false, "net_moment_μB_per_formula_unit": 0.72, "formation_energy_with_spin_orbit_eV_per_atom": -0.805, "band_gap_with_spin_orbit_eV": 0.0, "states_at_fermi_level_with_spin_orbit_per_eV_per_atom": 0.41, "dimensions_of_bonding": 3, "is_polar": false, "nearest_neighbours_Å": {"Sr–Sn": 3.42, "Sr–Bi": 3.49}, "neighbours": {"Sr": "2 Sn at 3.42 Å, 2 Bi at 3.49 Å and 6 Sr (1 at 3.88, 4 at 3.99 and 1 at 4.10 Å)", "Sn": "8 Sr at 3.42 Å [cube]", "Bi": "8 Sr at 3.49 Å [cube]"}, "lowest_mixture_of_other_formulas": [{"formula": "Sr2Sn", "space_group": "Pnma", "share_of_atoms": 0.5, "formation_energy_eV_per_atom": -0.753, "structure_is_from": "the Materials Project"}, {"formula": "Sr5Bi3", "space_group": "P6_3/mcm", "share_of_atoms": 0.444, "formation_energy_eV_per_atom": -1.086, "structure_is_from": "the Materials Project"}, {"formula": "Sr", "share_of_atoms": 0.056}], "energy_above_that_mixture_meV_per_atom": 43}, "notes_on_the_results": {"notes": ["The magnetic order is undecided, since a rougher run with opposed spins, which are slight within the atomic spheres, ended near or below parallel spins and wasn't followed up. DFT often gives a metal weak moments that the real one lacks, so this one's may not be real."]}, "run_times": {"relaxation_and_ground_state": ["The learned potential PET-MAD, first guess at the structure, which DFT may not use (6 atoms): 12 s on 4 vCPUs (AMD EPYC).", "Our DFT code, r²SCAN single point, 10 runs: from 6 s (6 atoms, 150 k-points, light settings) to 31 s (6 atoms, 150 k-points, spin-polarised, light settings) on 4 vCPUs (AMD EPYC), summing to 2.8 min.", "Our DFT code, r²SCAN relaxation, 2 runs (6 atoms, spin-polarised): 14 s (150 k-points, 5 steps) and 16 s (392 k-points, 4 steps) on 16 vCPUs (AMD EPYC).", "Our DFT code, r²SCAN single point with band energies (6 atoms, 392 k-points, bands at 108 k-points, spin-polarised): 12 s on 16 vCPUs (AMD EPYC).", "Our DFT code, r²SCAN single point with band energies (6 atoms, 392 k-points, bands at 20 k-points, spin-polarised): 32 s on 4 vCPUs (AMD EPYC).", "Our DFT code, r²SCAN single point with density of states (6 atoms, 72 k-points, 576-point k-mesh for the density of states, spin-polarised): 28 s on 4 vCPUs (AMD EPYC).", "Our DFT code, r²SCAN+SOC single point with density of states (6 atoms, 72 k-points, 576-point k-mesh for the density of states): 41 s on 16 vCPUs (AMD EPYC).", "Together these used 38 vCPU-minutes."]}}